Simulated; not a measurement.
{"material": "amorphous Si₇₆Ca₂₄ oxynitride with 18% N", "nominal_atomic_percent": {"Ca": 9.18, "N": 11.12, "O": 50.64, "Si": 29.07}, "how_its_cells_were_made": "The learned potential PET-MAD-S 1.6 cooled 6 melts of about 100 atoms (starting temperature 3700 to 4200 K) at 82 to 93 K/ps, with its pressure corrected to DFT's, to 45% of their starting temperature, and then to 300 K in a few ps. VASP, in r²SCAN+rVV10 without spin, then relaxed each glass's atoms and volume at 0 K. Springs kept the hot anions from pairing. So fast a quench leaves more disorder than a real glass has, and the composition may really crystallise or unmix.", "cell": "Number 5 of 6. One cell's values scatter about the glass's.", "atoms_in_the_cell": {"Ca": 9, "N": 12, "O": 51, "Si": 30}, "structure": {"method": "A learned potential's quench, last relaxed in r²SCAN+rVV10 by our DFT code.", "cubic_cell_side_angstrom": 10.959, "positions_angstrom": {"Ca": [[0.37, 10.0, 2.78], [5.33, 1.99, 6.11], [2.2, 4.36, 7.04], [9.62, 6.63, 10.35], [2.31, 8.34, 6.02], [9.29, 6.87, 5.86], [0.15, 3.68, 0.06], [5.65, 9.17, 6.45], [4.38, 10.6, 3.13]], "N": [[8.75, 4.47, 10.76], [9.95, 0.6, 6.25], [2.64, 9.24, 10.67], [4.91, 7.05, 10.13], [4.49, 1.76, 2.1], [8.71, 2.25, 4.16], [7.4, 10.86, 5.1], [3.81, 7.59, 1.8], [6.14, 3.43, 3.91], [0.93, 8.04, 1.67], [3.9, 4.66, 8.59], [1.26, 10.42, 5.02]], "O": [[3.55, 4.08, 3.21], [1.84, 1.97, 3.97], [10.27, 3.23, 6.85], [5.46, 9.38, 0.53], [3.71, 0.67, 5.23], [9.71, 9.3, 4.69], [0.57, 0.07, 0.04], [4.17, 4.04, 5.72], [10.86, 5.56, 1.14], [0.5, 7.74, 9.23], [6.3, 3.97, 9.62], [9.52, 0.11, 2.58], [1.99, 3.0, 1.57], [6.61, 7.28, 1.33], [7.54, 9.03, 3.07], [8.34, 4.58, 5.46], [7.52, 8.17, 5.52], [10.92, 1.5, 8.72], [3.56, 9.03, 7.69], [10.7, 6.63, 3.68], [6.72, 8.89, 9.17], [7.81, 2.26, 6.61], [8.32, 4.49, 8.05], [4.95, 6.05, 3.95], [5.9, 0.21, 7.39], [2.26, 6.56, 10.75], [7.05, 1.19, 2.4], [2.81, 1.16, 10.93], [9.17, 2.51, 1.48], [10.1, 9.95, 9.03], [2.63, 6.75, 8.17], [4.28, 10.73, 9.42], [8.37, 4.61, 2.75], [0.69, 5.07, 9.17], [7.46, 6.35, 9.52], [1.08, 4.41, 3.78], [4.89, 2.16, 8.64], [6.64, 0.41, 10.0], [6.64, 3.44, 1.25], [1.69, 10.57, 8.62], [9.22, 7.53, 8.04], [5.43, 6.91, 7.77], [4.06, 3.4, 10.91], [8.01, 9.38, 0.43], [1.5, 1.81, 6.52], [0.83, 6.01, 5.95], [2.39, 10.57, 2.06], [4.2, 8.56, 4.44], [0.1, 8.93, 6.81], [2.4, 6.77, 4.06], [9.23, 7.48, 1.65]], "Si": [[3.43, 2.3, 0.95], [6.71, 9.85, 10.53], [2.13, 0.91, 5.19], [0.33, 0.04, 9.4], [8.68, 1.4, 2.63], [8.69, 3.63, 6.77], [8.43, 1.13, 5.48], [3.07, 9.75, 9.03], [5.13, 7.74, 0.74], [1.04, 5.91, 4.38], [1.49, 6.43, 9.34], [7.67, 4.71, 9.53], [8.01, 9.4, 4.6], [7.87, 3.76, 4.06], [8.21, 3.86, 1.26], [2.13, 3.33, 3.17], [4.14, 6.28, 8.73], [10.75, 6.88, 2.02], [10.39, 8.55, 8.26], [4.73, 4.45, 4.28], [7.84, 8.31, 1.68], [3.91, 7.24, 3.52], [5.47, 0.64, 8.83], [5.97, 2.44, 2.36], [10.73, 10.14, 5.69], [10.91, 1.75, 7.08], [2.17, 10.72, 0.5], [6.26, 7.35, 9.12], [2.33, 7.88, 0.79], [4.74, 3.57, 9.47]]}}, "density": {"method": "The volume that VASP's r²SCAN+rVV10 gave after the learned potential's quench.", "known_error": "It was 4% from the measured density (root mean square) in 45 oxide glasses and dense films.", "g_per_cm3": 2.76}, "thermal_conductivity": {"method": "Calculated by the harmonic theory of Allen and Feldman, in r²SCAN+rVV10 without spin, by our plane-wave PAW DFT code. That relaxed the cell's atoms again at its volume, to 0.003 eV/Å, and found its force constants by perturbation theory, at 500 eV and Γ. They were interpolated to 4×4×4 wavevectors, with the long-ranged forces of the Born charges. A mode's diffusivity sums its couplings to the others by the heat flux, and we gave that sum's delta function a Gaussian's standard deviation of 1.4 meV, which is four spacings of the lower half of the modes. The modes have Bose–Einstein statistics, and the structure is frozen at every temperature. Anharmonicity, the long free paths of sound waves, any electrons' heat and a film's interfaces are left out.", "known_error": "It usually reads low, and it failed its check on films. For about 55 bulk oxide glasses at room temperature, it gave a median 0.8 of the measured value, and 0.65 to 1.1 for eight in ten. About a quarter of those were measured as diffusivities, which we multiplied by our own heat capacities. For 19 oxide and nitride films the median was 0.8 too, but that range was 0.5 to 1.6, and it predicted the changes between one laboratory's films no better than assuming none. In–Zn and In–Ga–Zn oxides read 0.45 to 0.75, and no oxide of Hf or Zr could be checked. Other temperatures are nearly unchecked, and the cold values can be much lower still, as Si₃N₄'s was at 100 K.", "at_300_k_w_per_m_k": 0.832, "along_x_y_and_z_at_300_k_w_per_m_k": [0.823, 0.787, 0.888], "by_temperature_w_per_m_k": {"100 K": 0.414, "150 K": 0.578, "200 K": 0.691, "250 K": 0.772, "300 K": 0.832, "400 K": 0.915, "500 K": 0.967, "600 K": 1.0}}, "dielectric_response": {"method": "Perturbation theory in r²SCAN+rVV10 by our DFT code, on a shifted 2×2×2 mesh, with the ions' part from the harmonic modes at Γ. One soft mode can dominate that part in a cell.", "known_error": "These weren't themselves checked against measurements. In 356 oxide cells both constants were a median 2% above those of a method in VASP, whose static constant erred by about 25% against measured oxides. That one was 1.6 to 1.8 times too high for five of nine films with much La or Zr, and only 0.4 to 0.6 of the four highest measured constants, those of Nb₂O₅, SrTa₂O₆, LaLuO₃ and a bismuth borate.", "electronic_dielectric_constant": 2.77, "static_dielectric_constant": 7.53, "mean_born_charges_e": {"Ca": 2.41, "N": -2.1, "O": -1.77, "Si": 3.12}}, "run_times": ["r²SCAN+rVV10 relaxation, perturbation theory with a field and Allen–Feldman sums in our DFT code (102 atoms): 412 s on 16 vCPUs (AMD EPYC)."]}